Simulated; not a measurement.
{"material": "amorphous Ge₁₉In₁₆As₅Se₆₀", "family": "selector and phase-change alloys", "design": {"base": "Se", "second": "As", "second_percent": 5, "third": "In", "third_percent": 16, "fourth": "Ge", "fourth_percent": 19}, "nominal_atomic_percent": {"As": 5.0, "Ge": 19.0, "In": 16.0, "Se": 60.0}, "method": "One cell of this glass, which learned potentials quenched from the melt and DFT then relaxed. One cell's values scatter about the glass's. The melts were cooled under a load, which was chosen to bring six trial glasses near their measured densities. So fast a quench leaves more disorder than a real glass has, and the composition may really crystallise or unmix. VASP then calculated the cells in r²SCAN+rVV10 at one k-point, without spin. A learned potential proposes how the ions follow a strain or a field, and directions in which it slides are pinned. That can leave one cell's modulus a fifth too high. The moduli are Voigt's averages, an upper bound. Neighbours are counted within 0.4 Å of the sum of their covalent radii but not across four-membered rings, and their means are over the atoms. The mean bond length averages each kind of bond's median. The formation energy is from the elements' crystals and molecules, with no correction. The electrons' responses are plain r²SCAN's. The spectrum is of independent electrons on a finer mesh, with the empty bands raised by HSE06's shift. Tauc's line is fitted where α is 100,000 to 400,000 per cm. The index is at 1550 nm, from that spectrum alone. The index leaves out the defects' absorption, below the Tauc gap or under 0.25 eV in r²SCAN. A nearly gapless cell's index can be a fifth from the others'.", "check_against_measurements": {"summary": "Against measurements on chalcogenide films and glasses, this method's mean error, and its root-mean-square error in a change, were: density 3% low and 4% (32 cases, and 1 with no value); Young's modulus 14% low and 20% (32 cases); index 7% high and 11% (18 cases); dielectric constant κ 4% high and 24% (8 cases, and 2 with no value); Tauc gap 22% low and 29% (27 cases). Over amorphous materials of all sorts, they were 1% high and 2% for 50 bond lengths, and 1% high and 13% for 53 coordination numbers. Between like materials the Tauc gap did no better than predicting no change. There were too few cases to judge dielectric constant κ. No formation energy or thermal conductivity was compared.", "properties": {"density": {"bar": "met", "least_change_taken_as_resolved": "10%"}, "Young's modulus": {"bar": "missed, with an error in a change of 20%, against a bar of 13% and 44% for predicting no change", "least_change_taken_as_resolved": "22%"}, "refractive index": {"bar": "missed, with an error in a change of 11%, against a bar of 3.5% and 22% for predicting no change", "least_change_taken_as_resolved": "13%"}, "mean bond length": {"bar": "missed, with an error in a change of 2.7% among films, against a bar of 2% and 22% for predicting no change", "least_change_taken_as_resolved": "4%"}, "mean coordination number": {"bar": "missed, with an error in a change of 13% (15% among films), against a bar of 10% and 69% for predicting no change", "least_change_taken_as_resolved": "17%"}}, "failed": {"Tauc gap, between like materials": "an error in a change of 29%, against a bar of 9% and 24% for predicting no change"}}, "atoms_in_the_cell": {"As": 5, "Ge": 19, "In": 15, "Se": 59}, "density_g_per_cm3": 4.876, "youngs_modulus_gpa": 23.304, "mean_coordination": 3.082, "mean_bond_length_angstrom": 2.546, "formation_energy_ev_per_atom": -0.31, "bulk_modulus_gpa": 17.99, "shear_modulus_gpa": 9.074, "failures": [], "structure_from_the_learned_potential": {"cubic_cell_side_angstrom": 13.922, "positions_angstrom": {"As": [[6.105, 13.682, 7.574], [1.569, 10.872, 7.085], [11.863, 5.036, 8.761], [9.263, 6.514, 11.518], [4.056, 13.248, 0.097]], "Ge": [[8.569, 7.778, 7.037], [3.563, 6.088, 13.205], [12.945, 8.642, 4.096], [2.236, 4.357, 10.175], [2.016, 0.262, 5.304], [6.501, 11.747, 1.68], [0.147, 8.687, 1.067], [1.865, 6.843, 6.706], [9.916, 2.27, 7.401], [11.087, 4.753, 13.449], [4.721, 3.379, 12.681], [10.149, 2.464, 1.848], [11.431, 12.803, 12.661], [2.467, 6.809, 2.612], [6.559, 5.394, 6.843], [8.66, 10.162, 12.005], [2.026, 1.969, 3.272], [12.592, 0.027, 4.213], [0.181, 11.418, 10.279]], "In": [[3.041, 10.2, 12.647], [9.081, 13.123, 9.46], [6.196, 6.739, 3.713], [2.504, 8.062, 9.868], [11.084, 2.111, 10.937], [7.046, 10.302, 4.667], [8.303, 0.084, 3.942], [10.267, 11.45, 1.947], [4.777, 2.734, 5.987], [0.501, 2.86, 6.915], [6.299, 3.203, 2.023], [0.608, 13.092, 0.813], [5.667, 11.58, 10.475], [12.425, 8.937, 7.797], [13.185, 4.935, 3.335]], "Se": [[0.744, 9.493, 11.572], [5.449, 5.526, 11.908], [12.021, 10.966, 9.383], [9.76, 3.879, 9.471], [8.815, 4.502, 12.83], [11.896, 3.906, 6.651], [5.46, 11.406, 7.923], [6.996, 11.623, 12.74], [10.797, 4.95, 1.918], [3.607, 7.995, 0.63], [8.373, 2.677, 3.71], [0.419, 6.133, 1.286], [12.393, 6.636, 5.121], [3.476, 2.45, 10.875], [0.196, 3.304, 9.507], [6.657, 0.29, 9.888], [8.388, 6.06, 5.349], [1.436, 4.024, 4.724], [4.575, 1.833, 3.536], [13.697, 0.252, 6.382], [2.36, 0.999, 0.291], [3.153, 9.026, 7.412], [6.097, 12.679, 4.285], [4.635, 5.37, 5.44], [4.987, 8.859, 4.313], [13.643, 13.239, 11.804], [6.775, 5.667, 1.547], [8.388, 13.464, 6.885], [11.736, 8.983, 2.087], [12.523, 2.966, 12.908], [11.319, 0.647, 8.754], [0.316, 12.519, 3.368], [3.494, 12.716, 11.685], [3.041, 12.002, 5.58], [6.263, 1.891, 13.631], [2.904, 1.547, 7.329], [0.196, 7.145, 8.573], [11.61, 6.699, 12.212], [8.13, 8.073, 12.977], [1.321, 8.996, 3.351], [11.906, 13.492, 0.925], [1.995, 12.265, 9.03], [3.239, 4.104, 0.517], [10.82, 10.542, 13.058], [6.647, 7.229, 8.335], [8.138, 9.865, 2.262], [4.692, 8.938, 11.112], [8.724, 10.459, 9.685], [10.46, 7.286, 8.426], [12.554, 10.306, 5.643], [9.573, 0.166, 11.999], [1.6, 6.075, 11.774], [12.166, 2.235, 3.382], [2.724, 11.378, 1.043], [8.954, 9.939, 6.331], [10.587, 12.666, 4.451], [3.373, 5.664, 8.525], [6.713, 3.225, 7.679], [8.371, 13.383, 1.351]]}}, "structure_relaxed_by_dft": {"cubic_cell_side_angstrom": 14.046, "positions_angstrom": {"As": [[5.988, 13.904, 7.719], [1.546, 11.326, 7.195], [11.947, 4.717, 8.931], [9.397, 6.382, 11.547], [4.07, 13.545, 0.249]], "Ge": [[8.705, 7.942, 7.043], [3.689, 6.223, 13.336], [13.1, 8.697, 4.199], [2.298, 4.52, 9.967], [1.944, 0.434, 5.42], [6.595, 11.813, 1.559], [0.165, 8.887, 1.12], [2.011, 7.048, 6.901], [9.79, 2.254, 7.509], [11.245, 4.549, 13.535], [4.782, 3.456, 12.8], [10.255, 2.338, 1.867], [11.539, 12.756, 12.746], [2.5, 6.944, 2.598], [6.509, 5.612, 6.89], [8.85, 10.169, 11.921], [1.964, 2.032, 3.333], [12.626, 13.996, 4.274], [0.239, 11.574, 10.387]], "In": [[3.093, 10.399, 12.848], [9.095, 13.116, 9.484], [6.324, 6.802, 3.714], [2.553, 8.21, 10.047], [11.547, 1.81, 10.83], [7.142, 10.338, 4.604], [8.322, 0.008, 4.003], [10.345, 11.47, 2.031], [4.701, 2.915, 6.08], [0.184, 2.893, 6.977], [6.31, 3.22, 2.081], [0.634, 13.178, 0.947], [5.676, 11.723, 10.615], [12.568, 8.774, 7.961], [13.324, 5.08, 3.281]], "Se": [[0.802, 9.674, 11.726], [5.65, 5.612, 12.155], [12.305, 11.032, 9.344], [9.841, 3.607, 9.773], [8.932, 4.474, 13.019], [11.788, 3.906, 6.638], [5.61, 11.557, 8.026], [7.234, 11.646, 12.74], [10.976, 4.835, 1.91], [3.689, 8.156, 0.654], [8.429, 2.621, 3.725], [0.416, 6.331, 1.232], [12.485, 6.677, 5.157], [3.644, 2.641, 10.932], [13.698, 3.063, 9.643], [6.789, 0.323, 9.969], [8.437, 6.122, 5.438], [1.281, 4.068, 4.751], [4.537, 1.895, 3.64], [13.749, 0.251, 6.45], [2.227, 1.049, 0.259], [2.988, 9.381, 7.583], [6.099, 12.663, 4.091], [4.621, 5.491, 5.414], [5.059, 8.873, 4.431], [13.695, 13.377, 11.875], [6.933, 5.669, 1.583], [8.221, 13.862, 6.829], [11.865, 9.082, 2.182], [12.574, 2.675, 13.192], [11.184, 0.374, 8.529], [0.298, 12.602, 3.494], [3.625, 12.934, 11.938], [3.145, 12.428, 5.772], [6.243, 1.888, 13.819], [2.711, 1.821, 7.416], [0.254, 7.027, 8.772], [11.779, 6.432, 12.18], [8.343, 8.081, 12.927], [1.344, 9.109, 3.414], [12.031, 13.384, 0.934], [2.066, 12.552, 9.247], [3.352, 4.243, 0.556], [10.965, 10.49, 13.081], [6.652, 7.574, 8.215], [8.194, 9.881, 2.162], [4.753, 9.166, 11.27], [8.933, 10.476, 9.601], [10.452, 7.315, 8.5], [12.833, 10.278, 5.86], [9.79, 0.08, 12.0], [1.818, 6.206, 11.856], [12.26, 2.129, 3.428], [2.803, 11.554, 1.177], [9.194, 10.022, 6.134], [10.642, 12.668, 4.54], [3.734, 6.207, 8.644], [6.596, 3.462, 7.822], [8.514, 13.435, 1.353]]}}, "run_times": ["melt and quench on a learned NEP in LAMMPS, and an anneal on PET-MAD-S 1.6, 6 runs (98 to 102 atoms): 917 to 1,437 s each on 4 vCPUs (AMD EPYC).", "r²SCAN+rVV10 relaxation in VASP, 6 runs (98 to 102 atoms): 378 to 1,406 s each on 16 vCPUs (AMD EPYC, Intel Xeon).", "r²SCAN response to a field in VASP, 4 runs (98 to 102 atoms): 1,190 to 2,074 s each on 16 vCPUs (AMD EPYC).", "r²SCAN+rVV10 force constants in VASP, 4 runs (98 to 102 atoms): 348 to 675 s each on 16 vCPUs (AMD EPYC).", "r²SCAN+rVV10 elastic constants in VASP, 6 runs (98 to 102 atoms): 698 to 1,066 s each on 16 vCPUs (AMD EPYC).", "HSE06 levels in VASP, 4 runs (98 to 102 atoms): 183 to 258 s each on 16 vCPUs (AMD EPYC, Intel Xeon).", "r²SCAN optical spectrum in VASP, 4 runs (98 to 102 atoms): 306 to 493 s each on 16 vCPUs (AMD EPYC, Intel Xeon)."]}